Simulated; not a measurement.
{"step": "CH2NC* → CH2* + CN*", "face": "NiSi₂(111)", "about": "Part of a network of reactions for the thermal atomic layer deposition of NiSi2 on itself. The slab was cut from the crystal at rev-vdW-DF2's lattice (a = 5.437 Å), and is 10.9 Å thick, with its lowest 50% of atoms held and Si outermost. In rev-vdW-DF2 it had the lowest surface energy of 18 endings of 9 low-index faces that aren't polar, each in its smallest cell, at chemical potentials midway between those of the film's equilibria with its two neighbouring solids. In rev-vdW-DF2's tests of this slab with Cl, CO and an adatom, a finer k-mesh than the energies' moved an energy of adsorption by up to 0.02 eV (2.5%), a wider cell (where the site was the same) by 0.009 eV (1.1%), and more held layers by 0.01 eV (1.2%), where the percentages are of those energies' mean size.", "method": "Plane-wave PAW DFT in our DFT code. rev-vdW-DF2 made the structures and vibrations, from starts that learned potentials proposed, and r²SCAN+rVV10, optB88-vdW and RPBE are single points on those structures. optB88-vdW is close kin to rev-vdW-DF2, so their agreement shows little, and RPBE has no dispersion, so it binds large fragments too weakly. A star marks what is adsorbed. Each fragment is alone in its cell on a clean face, where a film that grows is crowded and rough. Energies are electronic, with no zero-point energy unless they say so. The slab is Ni36Si72, with its lowest 54 atoms held, in a cell of 1.15 nm² by 27.5 Å, with a dipole correction. Its k-mesh is 2×2 shifted for structures and 3×3 shifted for energies, which are extrapolated from a Gaussian smearing of 0.2 eV. Each energy had a search for lower electronic states. rev-vdW-DF2's also tested for a magnet, and the other methods have spin only where it found one. Wavenumbers are with the slab held still, so by the reduced mass the stretch of a bond to one of its atoms is too low, by up to about half where that atom is much the lighter. Reactants and products are each at their lowest found, and apart, from runs that aren't among those timed here. Atoms count as bonded within 1.22 times the sum of their covalent radii plus 0.1 Å, and hollows of different stacking aren't told apart.", "search": "The learned potential PET-MAD began 18 scans and 40 guesses with the bonds half made, and refined the lowest, which it also tried at 24 other places. Another learned potential climbed from 32 copies of the lowest tops. DFT tried 2 of the lowest paths, and a lower one may exist. Moves between sites and conformers are taken to be faster than the step. One calculator jumped between all these structures, which is the likely cause of any warning on its trajectory's energy.", "known_errors": ["Against 15 barriers of small molecules on Ru, Rh, Ir and NiAl, derived from measurements (three are those of functionals that match molecular beams, one of them RPBE), the mean absolute error was 0.41 eV (46% of the mean size) in rev-vdW-DF2, 0.50 (55%) in r²SCAN+rVV10, 0.35 (39%) in optB88-vdW and 0.16 (18%) in RPBE. On average rev-vdW-DF2 put the 7 from the gas 0.56 eV (77%) too low, the 5 splittings on the surface 0.29 eV (31%) too low and the 3 recombinations 0.28 eV (22%) too high. In rev-vdW-DF2, 29 differences between them of over 0.2 eV (0.87 on average) were 58% off, and 86% had the right sign. So rev-vdW-DF2 missed our pass mark (0.2 eV and 25%, with differences under 50% off and 85% right in sign). RPBE met it. Trends between faces are barely tested. No measured case had a halogen, a precursor or a large ligand, or was on Mo or a silicide.", "A random 162 steps were searched again on PET-MAD alone, about three times as hard and from another seed. In rev-vdW-DF2 its top was over 0.1 eV lower (about 14% of a typical barrier) in 24, and that much higher in 11. Only 10 of the lower ones were converged saddles that lead to the products, and those were at most 0.5 eV lower.", "As a test of the program alone, VASP made r²SCAN+rVV10 single points on the same structures for 1099 steps of smaller fragments without spin. Its barriers differed from our DFT code's by a mean 0.004 eV (0.6% of their mean size), and by at most 0.03."], "outcome": "The top is a saddle that was converged on DFT's forces, with a negative curvature along its mode. DFT relaxations from its two sides gave the structures before and after it. Those could stop at 0.05 eV/Å, so either may be a shelf and no true minimum.", "top_above_the_reactants_eV": {"rev-vdW-DF2": 1.05, "r²SCAN+rVV10": 1.09, "optB88-vdW": 0.93, "RPBE": 0.94, "range": "0.16 eV, 16% of their mean size (0.16 eV without RPBE)"}, "reaction_energy_eV": {"rev-vdW-DF2": 0.02, "r²SCAN+rVV10": 0.0, "optB88-vdW": -0.09, "RPBE": -0.19, "range": "0.21 eV, of values near zero (0.11 eV without RPBE)", "signs": "too near zero to tell"}, "rates": {"about": "By transition-state theory, at kT/h over the highest in free energy of the top and the two sides, with no tunnelling, diffusion or count of equivalent paths. Where two fragments meet, a constant is per site, and is to be multiplied by both coverages. The adsorbate's atoms vibrate harmonically on a rigid slab, with imaginary modes and those under 50 cm⁻¹ raised to that, which understates the entropy of what is loosely bound.", "°C": [200, 300, 400], "forward": {"rev-vdW-DF2_zero_point_change_to_the_top_eV": -0.1, "rev-vdW-DF2_prefactor_over_the_top_at_300_°C_per_s": "4.5e+13", "log10_rate_constant_per_s": {"rev-vdW-DF2": [3.4, 5.3, 6.6], "r²SCAN+rVV10": [3.0, 5.0, 6.3], "optB88-vdW": [4.7, 6.4, 7.6], "RPBE": [4.6, 6.3, 7.5], "range": [1.7, 1.4, 1.3], "range_without_RPBE": [1.7, 1.4, 1.3]}}, "backward": {"rev-vdW-DF2_zero_point_change_to_the_top_eV": -0.02, "rev-vdW-DF2_prefactor_over_the_top_at_300_°C_per_s": "1.6e+12", "log10_rate_constant_per_s": {"rev-vdW-DF2": [1.4, 3.3, 4.7], "r²SCAN+rVV10": [0.8, 2.8, 4.2], "optB88-vdW": [1.5, 3.4, 4.7], "RPBE": [0.4, 2.5, 3.9], "range": [1.1, 0.9, 0.8], "range_without_RPBE": [0.7, 0.6, 0.5]}}}, "in_rev-vdW-DF2": {"apart": {"CH2NC*": "C to 1 Ni and 1 Si; C to 1 Si", "CH2*": "C to 1 Ni and 1 Si", "CN*": "C to 1 Si"}, "along_the_path": {"before": {"eV_against_the_top_on_the_structures_mesh": -1.06, "parting_N2–C3_Å": 1.46, "bonded": "C to 1 Ni and 1 Si; C to 1 Si"}, "top": {"eV_against_the_top_on_the_structures_mesh": 0.0, "parting_N2–C3_Å": 2.18, "bonded": "C to 1 Si (×2)"}, "after": {"eV_against_the_top_on_the_structures_mesh": -0.98, "parting_N2–C3_Å": 5.25, "bonded": "C to 1 Si; C to 1 Ni and 1 Si"}}, "at_the_top": {"bonds_to_the_slab_Å": {"C1–Si(s)": [1.87], "C3–Si(s)": [1.82]}, "own_bonds_Å": {"C1–N2": 1.18, "C3–H4": 1.09, "C3–H5": 1.09}, "bader_charge_e": -1.39, "bader_charges_e": {"C1": 0.26, "N2": -1.1, "C3": -0.7, "H4": 0.07, "H5": 0.08}, "work_function_eV": {"clean": 4.74, "with_it": 4.91}, "largest_move_of_a_slab_atom_Å": 0.15, "wavenumbers_cm-1": "326i 87 126 168 309 340 393 579 608 705 819 1322 1989 3020 3118", "structure_Å": "C1 0.00 0.00 1.68; N2 0.34 0.85 2.43; C3 1.81 2.32 1.77; H4 2.61 1.65 2.14; H5 1.57 3.15 2.44; Si(s) -0.39 -0.82 0.04; Si(s) 1.50 2.41 -0.02"}}, "run_times": ["a search for a fragment's poses with the learned potential PET-MAD (113 atoms): 513 s on 16 vCPUs (AMD EPYC).", "a search for a step's saddles with the learned potential PET-MAD (113 atoms): 2,674 s on 16 vCPUs (Intel Xeon).", "rev-vdW-DF2 search for a saddle and its ends in our DFT code, with the learned potential PET-MAD choosing the steps, 2 runs (113 atoms): 686 to 729 s each on 16 vCPUs (Intel Xeon).", "rev-vdW-DF2 relaxation of a slab in our DFT code (108 atoms): 33 s on 16 vCPUs (AMD EPYC).", "rev-vdW-DF2 single point on a slab in our DFT code, with a search for lower electronic states, 3 runs (108 to 113 atoms): 26 to 557 s each on 16 vCPUs (AMD EPYC, Intel Xeon).", "r²SCAN+rVV10 single point on a slab in our DFT code, with a search for lower electronic states, 2 runs (108 to 113 atoms): 128 to 425 s each on 16 vCPUs (AMD EPYC, Intel Xeon).", "optB88-vdW single point on a slab in our DFT code, with a search for lower electronic states, 2 runs (108 to 113 atoms): 47 to 71 s each on 16 vCPUs (AMD EPYC).", "RPBE single point on a slab in our DFT code, with a search for lower electronic states, 2 runs (108 to 113 atoms): 45 to 87 s each on 16 vCPUs (AMD EPYC, Intel Xeon).", "searches for saddles and their ends with a learned potential, and not DFT (113 atoms): 6 s on one shared H100.", "rev-vdW-DF2 force constants of an adsorbate by finite differences in our DFT code (113 atoms): 481 s on 16 vCPUs (AMD EPYC)."]}